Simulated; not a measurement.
{"formula": "KNiPO4", "space_group": "Pna2_1", "property": "magnetic ordering temperature, exchange couplings and magnons", "method": {"name": "r²SCAN+U (U = 2.4 eV on Ni) fit to collinear orders' energies, with a classical Monte Carlo", "program": "The DFT code and UppASD 6.0.2", "known_error": "On oxides and fluorides with a U it was mostly too low, and came within a quarter of the measured ordering temperature for 7 of 9 in our first test but only 1 of 11 in a second, where it gave 0.1 to 2 times the measured one, and it was far too high for a ferromagnetic iodide."}, "notes": ["The couplings are from the energies of collinear orders, with the relaxed crystal held. 15 runs were made, in cells of up to 56 atoms. The k-meshes have 12 to 27 points.", "The magnons are from linear spin-wave theory without anisotropy.", "The Curie–Weiss temperature is much rougher than an ordering temperature, and can have the wrong sign where couplings compete.", "A coupling's neighbours are the number of such pairs that an atom of its first site has, on average.", "With the same couplings, quantum spins S would have mean-field and Curie–Weiss temperatures (S + 1)/S times as large as these classical ones.", "With a U the couplings and magnons may still be too strong. Classical spins order too low, which can hide that in the temperature.", "The remaining notes are on the crystal's structure and ground state.", "A real form can lie above another if it is made at high pressure or temperature. DFT can also misrank two forms, as r²SCAN puts rutile above anatase, and hcp Co above bcc.", "In our tests on oxides of divalent Mn or Ni, the gap in r²SCAN with a U was mostly too narrow, by up to 1.8 eV.", "r²SCAN+U can choose the wrong magnetic order, or give one to a crystal that really has none."], "values": {"neel_temperature_K": 15, "mean_field_temperature_K": 27, "curie_weiss_temperature_K": -19, "model_keeps_the_order": true, "magnon_bandwidth_meV": 7.8, "fastest_magnon_speed_km_per_s": 2.4, "slowest_magnon_speed_km_per_s": 1.9, "mean_spins_with_what_they_induce_μB": {"Ni": 2.0}, "chief_couplings": [{"pair": "Ni–Ni", "distance_Å": 3.71, "neighbours": 2, "spins": "opposed", "J_meV": -2.43}, {"pair": "Ni–Ni", "distance_Å": 4.91, "neighbours": 2, "spins": "parallel", "J_meV": 0.23}, {"pair": "Ni–Ni", "distance_Å": 5.49, "neighbours": 2, "spins": "parallel", "J_meV": 0.25}, {"pair": "Ni–Ni", "distance_Å": 5.49, "neighbours": 2, "spins": "parallel", "J_meV": 0.03}, {"pair": "Ni–Ni", "distance_Å": 5.78, "neighbours": 2, "spins": "opposed", "J_meV": -0.49}]}, "structure": {"cell": {"a": 8.653, "b": 9.251, "c": 4.906}, "sites": [["K", "4a", -0.0006, 0.1849, 0], ["Ni", "4a", 0.154, 0.5427, 0.023], ["P", "4a", 0.2095, 0.374, 0.4569], ["O", "4a", 0.0478, 0.4161, 0.3342], ["O", "4a", 0.1827, 0.9826, 0.8121], ["O", "4a", 0.2121, 0.3858, 0.7679], ["O", "4a", 0.2459, 0.2181, 0.3731]], "relaxed_in": "r²SCAN+U (U = 2.4 eV on Ni)", "starting_structure": "a measured one from the Crystallography Open Database"}, "ground_state": {"method": "r²SCAN+U", "program": "dft", "energy_above_hull_meV_per_atom": 28, "magnetic_order": "antiferromagnetic"}, "notes_on_the_results": {"notes": ["They are fitted to E = −Σ J e·e over pairs of unit vectors, so a positive J favours parallel spins. There are 7 couplings, out to 6.9 Å, which take in those of longer bonds. Of the couplings, 2 are too small to tell from none, and taken as none. The fit misses the energies by 0.00 meV per spin, where those energies span 5.8 meV per spin.", "All of one atom's couplings add up to: Ni +6.87 meV. In such a sum each counts as positive where it favours this order. In the model, parallel spins lie 5.8 meV per spin above this order, with the structure held.", "In the model this order is stable against every small turn, so no spiral, canting or other order lies lower.", "The remaining notes are on the crystal's structure and ground state.", "The crystal lies 28 meV per atom above another structure of this formula, one from OQMD in space group R-3."]}, "run_times": {"this_property": ["r²SCAN+U single point, 14 runs (spin-polarised): from 17 s (28 atoms, 24 k-points) to 41 s (56 atoms, 3×3×3 k-mesh) on 16 vCPUs (AMD EPYC), summing to 7.0 min.", "r²SCAN+U single point (28 atoms, 24 k-points, spin-polarised): 50 s on 4 vCPUs (AMD EPYC).", "UppASD, classical Heisenberg Monte Carlo temperature scan with the model's ground state and spin waves (4 spins and 20 couplings per cell, supercells of some thousands of spins): 18 s on 16 vCPUs (AMD EPYC).", "Together these used 2.0 vCPU-hours."]}}